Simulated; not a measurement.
{"formula": "Hf2TiBi2", "space_group": "Cmc2_1", "property": "magnetic ground state among collinear orders", "method": {"name": "r²SCAN", "program": "dft", "known_error": "On metals with no moment on V to Ni or in an f shell in our tests, it told rightly whether a magnet has a net moment or is an antiferromagnet in 4 of 7, gave moments to 7 of 18 that have no magnetic order, and made weak magnets' moments several times too large. Its competing phases and elements may have used any of our builds. Put on one zero, their energies agreed within 0.13 meV per atom in nine of ten, but about one magnetic run in fifty ended in another state."}, "notes": ["The moments are spins alone, and a site's is that within a sphere whose radius is about 0.4 of its atom's shortest bond.", "A label such as Hf1 counts that element's sites, in the structure's order.", "The values with spin–orbit coupling rest on a further run, with no atom moved and the spins started along c. All the others leave it out."], "caution": "Some of these results are doubtful; see the notes after them.", "structure": {"cell": {"a": 4.858, "b": 16.004, "c": 5.827}, "sites": [["Hf", "4a", 0, 0.0322, 0], ["Hf", "4a", 0, 0.1604, 0.4865], ["Ti", "4a", 0, 0.3738, 0.2772], ["Bi", "4a", 0, 0.2167, 0.9801], ["Bi", "4a", 0, 0.4372, 0.798]], "relaxed_in": "r²SCAN", "starting_structure": "a calculated one from the Alexandria database"}, "values": {"magnetic_order": "ferromagnetic", "kind_of_order_is_decided_in_this_method": false, "net_moment_μB_per_formula_unit": 0.29, "magnetisation_T": 0.03, "site_moments_μB": {"Hf1": -0.05, "Ti": 0.29}, "spin_polarisation_at_fermi_level_percent": -43, "with_spin_orbit": {"sizes_of_spin_moments_μB": {"Ti": 0.13}, "net_spin_moment_μB_per_formula_unit": 0.13}, "without_it_on_the_same_k_points": {"sizes_of_spin_moments_μB": {"Ti": 0.15}, "net_spin_moment_μB_per_formula_unit": 0.14}, "list_of_orders": [{"order": "parallel spins", "energy_meV_per_magnetic_atom": 0}, {"order": "spins opposed in none of the Ti–Ti pairs at 4.86 Å, all at 5.49 Å and none at 5.83 Å", "energy_meV_per_magnetic_atom": 2.0}, {"order": "spins opposed in all of the Ti–Ti pairs at 4.86 Å, half at 5.49 Å and all at 5.83 Å (0.2 μB on Ti)", "energy_meV_per_magnetic_atom": 2.0}, {"order": "spins opposed in all of the Ti–Ti pairs at 4.86 Å, half at 5.49 Å and none at 5.83 Å", "energy_meV_per_magnetic_atom": 2.1}]}, "ground_state": {"method": "r²SCAN", "program": "dft", "energy_above_hull_meV_per_atom": 77}, "notes_on_the_results": {"notes": ["By their coarse meshes of k-points, the list's energies can be several meV off.", "The polarisation is averaged over about 0.1 eV, and is negative since it favours the minority spin.", "The magnetic order is undecided, since the lowest states are too close to rank with confidence. The values are for one of them. DFT often gives a metal weak moments that the real one lacks, so this one's may not be real.", "This is the lowest state found from nine collinear starts. The list's distances and energies, per Ti, are from rougher runs with fewer k-points, on the structure relaxed from parallel spins. With the two compared states relaxed and with the full k-points, the best other state, which has no moments, lies 1.1 meV per Ti higher. The list leaves out further states, from +2.1 up.", "Its states at the Fermi level have no value with spin–orbit coupling, since the ground state and the further runs with it and without it don't all have the same net moment, which may or may not be the coupling's doing."]}}